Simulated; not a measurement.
{"formula": "CaAgSnTe3", "space_group": "P2_1/m", "property": "plasma frequency and Fermi velocity", "method": {"name": "r²SCAN+rVV10", "program": "The DFT code and BoltzTraP2 26.3.1", "known_error": "In our tests on 28 metals, its plasma frequencies missed the measured ones by 13% in the median and were mostly too high, most of all in the magnets Fe and FeSn, at 1.7 and 2.6 times the measured."}, "notes": ["BoltzTraP2 interpolated the bands from 444 irreducible k-points. The sums over the Fermi surface are at 300 K, without spin–orbit coupling. The plasma frequency is Drude's, unscreened. All electrons are taken to have one mean free path λ, which isn't calculated. Correlations that make electrons heavier are left out."], "values": {"plasma_frequency_eV": 2.13, "rms_fermi_velocity_1e5_m_per_s": 3.41, "resistivity_times_mean_free_path_1e-16_ohm_m2": 39.9, "lowest_plasma_frequency_eV": 1.23, "highest_plasma_frequency_eV": 3.15, "resistivity_times_mean_free_path_along_best_axis_1e-16_ohm_m2": 19.2, "resistivity_times_mean_free_path_along_worst_axis_1e-16_ohm_m2": 109}, "structure": {"cell": {"a": 8.769, "b": 4.373, "c": 9.402, "beta": 102.02}, "sites": [["Ag", "2e", 0.0729, 0.25, 0.0752], ["Ca", "2e", 0.1694, 0.25, 0.7449], ["Sn", "2e", 0.6605, 0.25, 0.6494], ["Te", "2e", 0.1038, 0.25, 0.3822], ["Te", "2e", 0.5842, 0.25, 0.3218], ["Te", "2e", 0.7344, 0.25, 0.9816]], "relaxed_in": "r²SCAN+rVV10", "starting_structure": "a calculated one from the Alexandria database"}, "ground_state": {"method": "r²SCAN+rVV10", "program": "dft", "energy_above_hull_meV_per_atom": 111, "magnetic_order": "none"}, "notes_on_the_results": {"notes": ["The plasma frequency is 3.15 eV at 2° from c, 1.49 along b and 1.23 at 2° from the normal to the bc plane, with a root mean square of 2.13. On their own k-mesh, these sums have 0.44 states per eV and atom at the Fermi level.", "The resistivity times λ is 19.2 × 10⁻¹⁶ Ω m² along c, 71.4 along b and 109 normal to the bc plane, with a harmonic mean of 39.9."]}, "run_times": {"this_property": ["r²SCAN+rVV10 single point with band energies, 5 runs (12 atoms, 140 k-points): from 16 s (bands at 64 k-points) to 62 s (bands at 320 k-points) on 16 vCPUs (Intel Xeon), summing to 3.0 min.", "BoltzTraP2, band interpolation and Boltzmann transport, 3 runs (12 atoms, 4 bands): from 2 s (64 irreducible k-points) to 2 s (444 irreducible k-points) on 4 vCPUs, summing to 6 s.", "Together these used 49 vCPU-minutes."]}}